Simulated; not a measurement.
{"material": "amorphous SiO₂/largely crystalline HfO₂ with an oxide layer of 50% Ga and 50% Sc", "family": "dipole layers between amorphous silica and largely crystalline hafnia", "design": {"dopant": "Ga", "codopant": "Sc", "share": 50}, "added_cations_1e14_per_cm2": {"Ga": 3.63, "Sc": 3.63}, "method": "Learned potentials made this structure. NEP89 quenched the two films, and PET-MAD relaxed them, and then, with every mass set to 25 u, melted the middle of the stack at 5000 K, held it at 3200 K for 4.5 ps, cooled it to 1400 K in 9 ps and then to 100 K, and relaxed it. r²SCAN at 500 eV (PAW, Γ point, dipole correction) then relaxed it for up to 12 steps, towards 0.12 eV/Å. Atoms tagged 0 stayed where the potentials put them, and those tagged 2 moved as one body. The undoped stacks' and crystalline oxides' values were calculated beforehand in the DFT code, with the same PAW files. A threshold shift is the vacuum step of a blank, which is the same stack with a layer of HfO₂, less this stack's.", "check_against_measurements": "This method missed its check: for six elements, differences between mean shifts were 0.32 V off, where 0.25 was allowed and predicting no change gives 0.44. That supports a large change's direction, and not its size. The other quantities are unchecked. No measured shift was compared for Ga. Measured with Sc alone, in other stacks: −0.05 V for a whole film of its oxide, with fixed charge taken out (Adachi et al., ECS Transactions 11(4), 157, 2007).", "limits": "There is no silicon channel, gate metal or fixed charge, and the layer was put at the interface by hand. The potentials have no explicit long-range electrostatics. PET-MAD's energies favour large dipoles more than r²SCAN's do, so it probably exaggerates differences between layers. The slab's free faces can set its gap. The melt's height is fixed by an assumed volume for each oxide, which the added thickness mostly repeats.", "note": "This is one small glass. Its step scatters from glass to glass by 0.6 to 1.2 V, depending on the layer, so only the mean of many is a prediction. A state's shares are as the DFT code divides it among the atoms, and another division would give other shares.", "zero_of_the_shifts": "The blank only adds HfO₂ to HfO₂, which should shift nothing, yet its vacuum step lies 0.26 ± 0.05 V from that of the stack with no layer, for an unknown cause. So the zero of these shifts is unsure by about that much, and those from the blank were mostly more negative than the measured ones. This layer's mean shift is negative from the blank and positive from the stack with no layer, so the calculation doesn't show which way it moves a threshold.", "threshold_shift_of_all_cells_V": {"mean": -0.052, "standard_error": 0.061, "cells": 126, "mean_from_the_stack_with_no_layer": 0.207}, "r2SCAN": {"vacuum_step_hafnia_less_silica_eV": -0.772, "slab_gap_eV": 4.129, "highest_filled_state_shares": {"O": 0.95, "Si": 0.0, "Hf": 0.05, "Sc": 0.0, "Ga": 0.0}, "lowest_empty_state_shares": {"O": 0.5, "Si": 0.08, "Hf": 0.05, "Sc": 0.24, "Ga": 0.13}, "threshold_shift_V": -0.854, "largest_force_left_eV_per_angstrom": 0.099, "dopants": {"Ga": {"effective_coordination_number": 4.51, "oxygen_bond_angstrom": 1.903, "share_of_its_oxygens_on_Si": 0.53, "share_of_its_oxygens_on_Hf": 0.4}, "Sc": {"effective_coordination_number": 5.02, "oxygen_bond_angstrom": 2.07, "share_of_its_oxygens_on_Si": 0.44, "share_of_its_oxygens_on_Hf": 0.56}}, "Si_O_Si_bridges": 41, "oxygens_on_one_Si": 14, "O_O_bonds": 0}, "structure_from_the_learned_potentials": {"cell_angstrom": [10.5, 10.5, 29.0], "elements": "O Si O O O O O O O O O O O Si Si Si O O Si Si O O O O Si Si O Si Si O Si O Si O O O O Si O Si Si O O O Si O O O O O Si O O O O O O O Si O Si O Si O O Si Si Si Si O O O O Hf O O O Hf O O O Hf O O Hf O O Hf Hf O O Hf O O O O Hf O O O O Hf Hf O Hf O Hf Hf O Hf O O O Hf O O Hf O O Hf O O O Hf Hf O Hf O O O O Hf Hf O O Hf O O O O O Hf O O O O O O Sc O Ga O O O O O Ga O Sc Ga Ga Sc Sc O", "tags": "10011000111011110011001000001110011011000111110101101001111000011100110012112122211122112221111112212122222121121222112122112111221221122111222111111111111111111111", "positions_angstrom": [[7.456, 0.318, 11.946], [8.002, 7.991, 6.304], [7.133, 3.147, 7.675], [7.804, 6.581, 9.761], [1.145, 7.518, 13.581], [8.863, 3.274, 5.767], [6.727, 7.056, 5.918], [1.797, 2.548, 8.754], [0.16, 7.524, 16.105], [5.385, 2.442, 11.191], [2.605, 6.906, 11.317], [3.029, 1.208, 6.84], [1.425, 9.332, 11.877], [6.897, 1.81, 11.483], [0.215, 4.084, 11.493], [2.208, 8.036, 12.473], [7.755, 9.486, 5.642], [6.931, 1.698, 5.418], [4.841, 3.986, 11.391], [4.135, 9.056, 14.733], [6.109, 5.636, 8.05], [7.339, 0.576, 7.779], [10.415, 2.694, 10.713], [2.779, 5.827, 8.656], [5.842, 5.8, 6.463], [6.678, 1.872, 8.546], [9.803, 2.257, 8.223], [6.895, 0.259, 6.22], [4.728, 9.04, 9.769], [1.102, 3.7, 12.824], [10.385, 7.838, 14.539], [10.271, 7.116, 8.435], [10.006, 3.238, 6.905], [3.547, 9.655, 10.705], [7.563, 7.5, 15.817], [5.298, 10.439, 6.222], [5.974, 5.13, 10.859], [7.573, 2.823, 14.328], [10.113, 4.796, 7.35], [2.876, 5.554, 7.056], [8.895, 7.682, 9.094], [7.434, 1.966, 9.964], [9.014, 2.097, 14.675], [6.193, 9.467, 10.33], [7.52, 9.29, 11.289], [2.59, 1.314, 11.941], [8.03, 8.326, 7.889], [3.535, 4.398, 10.53], [1.516, 6.285, 6.471], [5.718, 9.442, 14.473], [2.17, 0.035, 11.069], [4.183, 9.732, 8.388], [7.397, 2.772, 12.683], [0.881, 2.665, 6.255], [4.234, 6.1, 6.332], [8.807, 8.819, 10.319], [9.344, 6.618, 14.142], [3.511, 8.511, 13.336], [2.505, 5.63, 10.252], [3.01, 3.944, 6.863], [10.464, 6.344, 7.012], [6.355, 4.455, 5.648], [4.367, 0.51, 7.426], [1.008, 5.068, 10.483], [1.046, 0.468, 9.91], [6.208, 6.21, 9.57], [2.219, 2.569, 7.174], [7.271, 3.165, 6.062], [0.452, 1.928, 9.402], [5.048, 7.4, 9.673], [9.401, 7.14, 6.005], [5.075, 1.674, 8.328], [3.892, 7.192, 19.865], [9.135, 10.039, 23.154], [2.057, 9.615, 17.77], [9.473, 9.772, 17.64], [5.634, 8.576, 21.76], [8.968, 5.893, 19.521], [2.135, 0.798, 21.574], [2.135, 3.324, 21.762], [7.385, 0.833, 23.529], [7.322, 8.578, 17.607], [0.469, 1.93, 19.573], [8.997, 7.2, 17.961], [7.384, 7.457, 22.05], [3.883, 6.083, 23.521], [5.624, 4.465, 17.943], [3.977, 3.251, 18.396], [2.135, 10.041, 23.155], [3.886, 8.891, 23.581], [9.133, 0.793, 21.571], [5.649, 0.495, 19.38], [7.406, 1.914, 19.93], [0.078, 4.364, 16.091], [2.421, 2.568, 14.749], [7.36, 7.18, 19.965], [7.273, 3.252, 18.389], [3.885, 0.833, 23.525], [2.135, 8.574, 21.763], [7.533, 10.119, 16.012], [5.635, 6.05, 21.568], [2.102, 5.706, 19.468], [3.884, 2.208, 22.054], [9.134, 3.319, 21.765], [5.635, 4.792, 23.15], [7.382, 3.643, 23.58], [3.883, 7.459, 22.052], [0.16, 3.407, 17.952], [7.384, 8.891, 23.577], [3.819, 8.385, 18.014], [3.905, 1.944, 19.949], [0.386, 3.64, 23.58], [7.326, 4.634, 19.848], [5.636, 10.042, 23.154], [9.136, 8.57, 21.762], [0.382, 6.081, 23.53], [9.225, 0.542, 19.36], [5.702, 7.384, 18.006], [9.138, 6.043, 21.569], [2.17, 0.493, 19.362], [2.129, 6.047, 21.571], [3.885, 3.642, 23.58], [0.206, 4.697, 19.489], [0.453, 8.343, 18.163], [0.384, 7.454, 22.055], [2.143, 7.067, 18.021], [5.63, 5.949, 19.474], [5.462, 9.886, 17.468], [0.385, 8.89, 23.582], [7.384, 6.084, 23.521], [5.684, 1.94, 17.948], [2.134, 4.791, 23.153], [7.384, 2.206, 22.055], [0.331, 7.178, 19.886], [3.891, 4.698, 19.799], [0.385, 2.205, 22.054], [5.634, 3.325, 21.76], [3.926, 9.881, 19.538], [2.146, 4.106, 18.03], [0.413, 9.874, 19.683], [5.637, 0.799, 21.573], [9.135, 4.79, 23.154], [0.382, 0.831, 23.526], [8.777, 4.583, 17.783], [7.492, 8.235, 12.577], [4.276, 3.954, 12.906], [7.42, 9.94, 19.247], [0.624, 1.472, 16.164], [0.397, 3.054, 14.733], [9.353, 4.794, 11.949], [2.459, 1.181, 15.983], [3.82, 8.129, 15.98], [3.777, 0.147, 15.209], [2.878, 1.603, 17.699], [6.388, 2.066, 15.14], [9.543, 9.263, 14.466], [5.813, 0.431, 15.854], [8.962, 1.965, 17.807], [8.073, 5.716, 12.957], [7.538, 8.786, 14.456], [2.837, 2.794, 12.985], [9.062, 5.994, 16.171], [9.382, 0.444, 15.961], [7.756, 4.455, 14.558]]}, "structure_after_r2SCAN": {"cell_angstrom": [10.5, 10.5, 29.0], "elements": "O Si O O O O O O O O O O O Si Si Si O O Si Si O O O O Si Si O Si Si O Si O Si O O O O Si O Si Si O O O Si O O O O O Si O O O O O O O Si O Si O Si O O Si Si Si Si O O O O Hf O O O Hf O O O Hf O O Hf O O Hf Hf O O Hf O O O O Hf O O O O Hf Hf O Hf O Hf Hf O Hf O O O Hf O O Hf O O Hf O O O Hf Hf O Hf O O O O Hf Hf O O Hf O O O O O Hf O O O O O O Sc O Ga O O O O O Ga O Sc Ga Ga Sc Sc O", "tags": "10011000111011110011001000001110011011000111110101101001111000011100110012112122211122112221111112212122222121121222112122112111221221122111222111111111111111111111", "positions_angstrom": [[7.414, 0.328, 11.89], [8.002, 7.991, 6.304], [7.133, 3.147, 7.675], [7.821, 6.556, 9.754], [0.902, 7.292, 13.264], [8.863, 3.274, 5.767], [6.727, 7.056, 5.918], [1.797, 2.548, 8.754], [-0.038, 7.093, 15.754], [5.325, 2.355, 11.048], [2.49, 6.794, 11.168], [3.029, 1.208, 6.84], [1.315, 9.24, 11.713], [6.844, 1.781, 11.398], [0.205, 3.898, 11.371], [2.029, 7.896, 12.291], [7.755, 9.486, 5.642], [6.931, 1.698, 5.418], [4.809, 3.898, 11.313], [3.99, 8.768, 14.538], [6.109, 5.636, 8.05], [7.339, 0.576, 7.779], [10.453, 2.443, 10.709], [2.779, 5.827, 8.656], [5.842, 5.8, 6.463], [6.678, 1.872, 8.546], [9.803, 2.257, 8.223], [6.895, 0.259, 6.22], [4.735, 9.012, 9.744], [1.131, 3.613, 12.687], [10.135, 7.512, 14.229], [10.271, 7.116, 8.435], [10.006, 3.238, 6.905], [3.522, 9.536, 10.674], [7.355, 7.155, 15.546], [5.298, 10.439, 6.222], [5.984, 5.064, 10.849], [7.487, 2.589, 14.215], [10.113, 4.796, 7.35], [2.876, 5.554, 7.056], [8.895, 7.682, 9.094], [7.466, 2.006, 9.934], [8.908, 1.804, 14.369], [6.192, 9.541, 10.206], [7.475, 9.3, 11.214], [2.536, 1.215, 11.79], [8.03, 8.326, 7.889], [3.516, 4.318, 10.46], [1.516, 6.285, 6.471], [5.542, 9.185, 14.282], [2.138, -0.083, 10.942], [4.183, 9.732, 8.388], [7.253, 2.826, 12.574], [0.881, 2.665, 6.255], [4.234, 6.1, 6.332], [8.796, 8.842, 10.28], [9.08, 6.328, 13.789], [3.327, 8.317, 13.14], [2.434, 5.502, 10.186], [3.01, 3.944, 6.863], [10.464, 6.344, 7.012], [6.355, 4.455, 5.648], [4.367, 0.51, 7.426], [0.956, 4.878, 10.331], [1.093, 0.333, 9.703], [6.227, 6.194, 9.572], [2.219, 2.569, 7.174], [7.271, 3.165, 6.062], [0.474, 1.814, 9.331], [5.088, 7.381, 9.702], [9.401, 7.14, 6.005], [5.075, 1.674, 8.328], [3.675, 6.64, 19.491], [8.923, 9.505, 22.755], [1.856, 9.071, 17.442], [9.396, 9.327, 17.277], [5.423, 8.042, 21.361], [8.768, 5.332, 19.13], [1.923, 0.265, 21.175], [1.924, 2.79, 21.363], [7.174, 0.299, 23.13], [7.035, 7.938, 17.429], [0.25, 1.393, 19.202], [8.826, 6.662, 17.604], [7.172, 6.923, 21.651], [3.672, 5.55, 23.122], [5.39, 3.848, 17.563], [3.73, 2.711, 18.016], [1.924, 9.507, 22.756], [3.674, 8.358, 23.182], [8.921, 0.259, 21.172], [5.435, -0.067, 19.039], [7.122, 1.403, 19.514], [-0.081, 4.008, 15.783], [2.33, 2.277, 14.567], [7.13, 6.685, 19.498], [7.06, 2.71, 17.967], [3.674, 0.299, 23.126], [1.924, 8.04, 21.364], [7.348, 9.81, 15.819], [5.424, 5.516, 21.17], [1.872, 5.174, 19.078], [3.673, 1.674, 21.655], [8.923, 2.785, 21.366], [5.424, 4.259, 22.751], [7.17, 3.109, 23.181], [3.672, 6.926, 21.653], [-0.055, 2.872, 17.572], [7.172, 8.357, 23.178], [3.606, 7.851, 17.684], [3.79, 1.417, 19.563], [0.175, 3.106, 23.181], [7.104, 4.104, 19.437], [5.424, 9.508, 22.755], [8.925, 8.036, 21.363], [0.171, 5.547, 23.131], [9.048, -0.008, 18.988], [5.433, 6.708, 17.591], [8.927, 5.509, 21.17], [1.946, -0.079, 19.031], [1.918, 5.514, 21.172], [3.674, 3.109, 23.181], [-0.009, 4.15, 19.12], [0.256, 7.816, 17.789], [0.173, 6.92, 21.656], [1.933, 6.514, 17.626], [5.388, 5.347, 19.088], [5.287, 9.237, 17.255], [0.174, 8.356, 23.182], [7.173, 5.55, 23.122], [5.47, 1.277, 17.43], [1.923, 4.258, 22.754], [7.172, 1.672, 21.656], [0.134, 6.624, 19.503], [3.661, 4.145, 19.419], [0.174, 1.671, 21.655], [5.423, 2.792, 21.36], [3.7, 9.338, 19.234], [1.928, 3.57, 17.655], [0.207, 9.318, 19.378], [5.426, 0.266, 21.174], [8.924, 4.257, 22.755], [0.171, 0.297, 23.126], [8.565, 4.03, 17.407], [7.316, 8.212, 12.403], [4.266, 3.824, 12.828], [7.258, 9.414, 18.925], [0.437, 1.192, 15.893], [0.287, 2.744, 14.43], [9.289, 4.503, 11.768], [2.244, 0.816, 15.69], [3.647, 7.71, 15.663], [3.616, -0.184, 15.064], [2.631, 1.06, 17.432], [6.311, 1.81, 14.965], [9.368, 8.963, 14.233], [5.67, 0.151, 15.781], [8.748, 1.438, 17.434], [7.86, 5.219, 12.718], [7.325, 8.524, 14.289], [2.828, 2.663, 12.867], [8.885, 5.546, 15.809], [9.188, 0.071, 15.691], [7.694, 4.2, 14.526]]}, "run_times": ["melt and quench of 2 cells with the learned potential PET-MAD, 64 runs (164 atoms): 2,582 to 6,351 s each on 4 vCPUs (AMD EPYC, Intel Xeon).", "r²SCAN relaxation, 127 runs (164 atoms): 113 to 1,102 s each on 16 vCPUs (AMD EPYC, Intel Xeon).", "HSE06 single point, 4 runs (164 atoms): 692 to 893 s each on 16 vCPUs (AMD EPYC, Intel Xeon)."]}